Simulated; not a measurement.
{"series": "NH₃ splitting across the bonds of organosilicate glass (SiCOH) with two methyl groups to three Si", "what_changes": "the bond", "about": "These values are gathered from the members' own records, and the series may have further members that aren't given here. A pair of members is compared in the methods that have both. The methods disagree on it if two put it in opposite orders, each by more than any stated margin, and it's otherwise too close to tell if one is within that margin. Signs are counted likewise. A percentage is null where the mean size is within the margin. Agreement between methods doesn't show that they're right.", "quantities": [{"quantity": "the lowest top over the free gas, in eV", "methods_and_checks": ["Plane-wave PAW DFT in VASP 6.6.1, at Γ, in periodic amorphous cells with no surface, which a learned potential quenched or annealed and DFT relaxed. The learned potential PET-MAD searched the bonds, and r²SCAN+rVV10 repeated a few. The other methods are single points at its structures. A molecule H–Y splits across a bond M–X, to give M–Y and X–H. It reacts, with no second one to help it, and energies have no zero-point term. A top is a path's highest saddle, and its barrier counts from the lowest minimum found before it, inside the film. A lowest value is among the few bonds that DFT repeated, and a typical one is a mean over about three near the potential's median. Energies over the free gas include the strain of making room in a cell of fixed volume, which a surface would spare, and which can outweigh the bonds' own energies in a dense film or for a large molecule. At a metal, Y usually ends among several cations, of which M is only one and needn't be the nearest, so a film's different bonds can give much the same products. In a silicate X may have no second Si, so that the reaction there cuts no bridge between two Si. These reactions missed our thin check against measurements: the lowest energies of reaction were about 1.1 eV (530%) too low, the measured ones lay between our lowest and typical ones, and one of three orders was wrong. In small molecules all four functionals put such tops about 0.2 eV (15%) under CCSD(T)'s, so their agreement doesn't bound the error. A typical value is also unsure by about 0.2 eV (11 to 27%), from the choice of bonds. In films with a metal, a harder search moved values by up to 0.4 eV (about half their size), and a large molecule's typical ones by far more."], "members": [{"member": "Si–CH₃", "r²SCAN+rVV10": 1.76, "r²SCAN": 1.98, "rev-vdW-DF2": 1.7, "PBE0-D3(BJ)": 1.85}, {"member": "Si–O", "r²SCAN+rVV10": 0.93, "r²SCAN": 1.13, "rev-vdW-DF2": 0.9, "PBE0-D3(BJ)": 0.98}], "agreement": {"margin": 0.1, "all methods": {"on_each_member's_sign": {"agree": 2, "disagree": 0}, "on_each_pair's_order": {"agree": 1, "disagree": 0}}, "r²SCAN against r²SCAN+rVV10": {"on_each_member's_sign": {"agree": 2, "disagree": 0}, "on_each_pair's_order": {"agree": 1, "disagree": 0}, "mean_difference": 0.21, "mean_absolute_difference_as_percent_of_the_mean_size": 15.6, "mean_absolute_difference_in_changes_between_members_as_percent_of_their_mean_size": 2.4}, "rev-vdW-DF2 against r²SCAN+rVV10": {"on_each_member's_sign": {"agree": 2, "disagree": 0}, "on_each_pair's_order": {"agree": 1, "disagree": 0}, "mean_difference": -0.045, "mean_absolute_difference_as_percent_of_the_mean_size": 3.3, "mean_absolute_difference_in_changes_between_members_as_percent_of_their_mean_size": 3.6}, "PBE0-D3(BJ) against r²SCAN+rVV10": {"on_each_member's_sign": {"agree": 2, "disagree": 0}, "on_each_pair's_order": {"agree": 1, "disagree": 0}, "mean_difference": 0.07, "mean_absolute_difference_as_percent_of_the_mean_size": 5.2, "mean_absolute_difference_in_changes_between_members_as_percent_of_their_mean_size": 4.8}}}, {"quantity": "the barrier at the bond with the lowest top, in eV", "methods_and_checks": ["Plane-wave PAW DFT in VASP 6.6.1, at Γ, in periodic amorphous cells with no surface, which a learned potential quenched or annealed and DFT relaxed. The learned potential PET-MAD searched the bonds, and r²SCAN+rVV10 repeated a few. The other methods are single points at its structures. A molecule H–Y splits across a bond M–X, to give M–Y and X–H. It reacts, with no second one to help it, and energies have no zero-point term. A top is a path's highest saddle, and its barrier counts from the lowest minimum found before it, inside the film. A lowest value is among the few bonds that DFT repeated, and a typical one is a mean over about three near the potential's median. Energies over the free gas include the strain of making room in a cell of fixed volume, which a surface would spare, and which can outweigh the bonds' own energies in a dense film or for a large molecule. At a metal, Y usually ends among several cations, of which M is only one and needn't be the nearest, so a film's different bonds can give much the same products. In a silicate X may have no second Si, so that the reaction there cuts no bridge between two Si. These reactions missed our thin check against measurements: the lowest energies of reaction were about 1.1 eV (530%) too low, the measured ones lay between our lowest and typical ones, and one of three orders was wrong. In small molecules all four functionals put such tops about 0.2 eV (15%) under CCSD(T)'s, so their agreement doesn't bound the error. A typical value is also unsure by about 0.2 eV (11 to 27%), from the choice of bonds. In films with a metal, a harder search moved values by up to 0.4 eV (about half their size), and a large molecule's typical ones by far more."], "members": [{"member": "Si–CH₃", "r²SCAN+rVV10": 1.47, "r²SCAN": 1.47, "rev-vdW-DF2": 1.36, "PBE0-D3(BJ)": 1.54}, {"member": "Si–O", "r²SCAN+rVV10": 1.34, "r²SCAN": 1.34, "rev-vdW-DF2": 1.27, "PBE0-D3(BJ)": 1.36}], "agreement": {"margin": 0.1, "all methods": {"on_each_member's_sign": {"agree": 2, "disagree": 0}, "on_each_pair's_order": {"agree": 0, "disagree": 0, "too_close_to_tell": 1}}, "r²SCAN against r²SCAN+rVV10": {"on_each_member's_sign": {"agree": 2, "disagree": 0}, "on_each_pair's_order": {"agree": 1, "disagree": 0}, "mean_difference": 0.0, "mean_absolute_difference_as_percent_of_the_mean_size": 0.0, "mean_absolute_difference_in_changes_between_members_as_percent_of_their_mean_size": 0.0}, "rev-vdW-DF2 against r²SCAN+rVV10": {"on_each_member's_sign": {"agree": 2, "disagree": 0}, "on_each_pair's_order": {"agree": 0, "disagree": 0, "too_close_to_tell": 1}, "mean_difference": -0.09, "mean_absolute_difference_as_percent_of_the_mean_size": 6.4, "mean_absolute_difference_in_changes_between_members_as_percent_of_their_mean_size": 30.8}, "PBE0-D3(BJ) against r²SCAN+rVV10": {"on_each_member's_sign": {"agree": 2, "disagree": 0}, "on_each_pair's_order": {"agree": 1, "disagree": 0}, "mean_difference": 0.045, "mean_absolute_difference_as_percent_of_the_mean_size": 3.2, "mean_absolute_difference_in_changes_between_members_as_percent_of_their_mean_size": 38.5}}}, {"quantity": "the lowest energy of reaction, in eV", "methods_and_checks": ["Plane-wave PAW DFT in VASP 6.6.1, at Γ, in periodic amorphous cells with no surface, which a learned potential quenched or annealed and DFT relaxed. The learned potential PET-MAD searched the bonds, and r²SCAN+rVV10 repeated a few. The other methods are single points at its structures. A molecule H–Y splits across a bond M–X, to give M–Y and X–H. It reacts, with no second one to help it, and energies have no zero-point term. A top is a path's highest saddle, and its barrier counts from the lowest minimum found before it, inside the film. A lowest value is among the few bonds that DFT repeated, and a typical one is a mean over about three near the potential's median. Energies over the free gas include the strain of making room in a cell of fixed volume, which a surface would spare, and which can outweigh the bonds' own energies in a dense film or for a large molecule. At a metal, Y usually ends among several cations, of which M is only one and needn't be the nearest, so a film's different bonds can give much the same products. In a silicate X may have no second Si, so that the reaction there cuts no bridge between two Si. These reactions missed our thin check against measurements: the lowest energies of reaction were about 1.1 eV (530%) too low, the measured ones lay between our lowest and typical ones, and one of three orders was wrong. In small molecules all four functionals put such tops about 0.2 eV (15%) under CCSD(T)'s, so their agreement doesn't bound the error. A typical value is also unsure by about 0.2 eV (11 to 27%), from the choice of bonds. In films with a metal, a harder search moved values by up to 0.4 eV (about half their size), and a large molecule's typical ones by far more."], "members": [{"member": "Si–CH₃", "r²SCAN+rVV10": -0.81, "r²SCAN": -0.85, "rev-vdW-DF2": -0.76, "PBE0-D3(BJ)": -0.75}, {"member": "Si–O", "r²SCAN+rVV10": 0.05, "r²SCAN": 0.26, "rev-vdW-DF2": 0.0, "PBE0-D3(BJ)": 0.05}], "agreement": {"margin": 0.1, "all methods": {"on_each_member's_sign": {"agree": 1, "disagree": 0, "too_close_to_tell": 1}, "on_each_pair's_order": {"agree": 1, "disagree": 0}}, "r²SCAN against r²SCAN+rVV10": {"on_each_member's_sign": {"agree": 1, "disagree": 0, "too_close_to_tell": 1}, "on_each_pair's_order": {"agree": 1, "disagree": 0}, "mean_difference": 0.085, "mean_absolute_difference_as_percent_of_the_mean_size": 29.1, "mean_absolute_difference_in_changes_between_members_as_percent_of_their_mean_size": 29.1}, "rev-vdW-DF2 against r²SCAN+rVV10": {"on_each_member's_sign": {"agree": 1, "disagree": 0, "too_close_to_tell": 1}, "on_each_pair's_order": {"agree": 1, "disagree": 0}, "mean_difference": 0.0, "mean_absolute_difference_as_percent_of_the_mean_size": 11.6, "mean_absolute_difference_in_changes_between_members_as_percent_of_their_mean_size": 11.6}, "PBE0-D3(BJ) against r²SCAN+rVV10": {"on_each_member's_sign": {"agree": 1, "disagree": 0, "too_close_to_tell": 1}, "on_each_pair's_order": {"agree": 1, "disagree": 0}, "mean_difference": 0.03, "mean_absolute_difference_as_percent_of_the_mean_size": 7.0, "mean_absolute_difference_in_changes_between_members_as_percent_of_their_mean_size": 7.0}}}, {"quantity": "a typical top over the free gas, in eV", "methods_and_checks": ["Plane-wave PAW DFT in VASP 6.6.1, at Γ, in periodic amorphous cells with no surface, which a learned potential quenched or annealed and DFT relaxed. The learned potential PET-MAD searched the bonds, and r²SCAN+rVV10 repeated a few. The other methods are single points at its structures. A molecule H–Y splits across a bond M–X, to give M–Y and X–H. It reacts, with no second one to help it, and energies have no zero-point term. A top is a path's highest saddle, and its barrier counts from the lowest minimum found before it, inside the film. A lowest value is among the few bonds that DFT repeated, and a typical one is a mean over about three near the potential's median. Energies over the free gas include the strain of making room in a cell of fixed volume, which a surface would spare, and which can outweigh the bonds' own energies in a dense film or for a large molecule. At a metal, Y usually ends among several cations, of which M is only one and needn't be the nearest, so a film's different bonds can give much the same products. In a silicate X may have no second Si, so that the reaction there cuts no bridge between two Si. These reactions missed our thin check against measurements: the lowest energies of reaction were about 1.1 eV (530%) too low, the measured ones lay between our lowest and typical ones, and one of three orders was wrong. In small molecules all four functionals put such tops about 0.2 eV (15%) under CCSD(T)'s, so their agreement doesn't bound the error. A typical value is also unsure by about 0.2 eV (11 to 27%), from the choice of bonds. In films with a metal, a harder search moved values by up to 0.4 eV (about half their size), and a large molecule's typical ones by far more."], "members": [{"member": "Si–CH₃", "note": "It's over 3 bonds.", "r²SCAN+rVV10": 2.24, "r²SCAN": 2.46, "rev-vdW-DF2": 2.24, "PBE0-D3(BJ)": 2.33}, {"member": "Si–O", "note": "It's over 3 bonds.", "r²SCAN+rVV10": 1.66, "r²SCAN": 1.88, "rev-vdW-DF2": 1.61, "PBE0-D3(BJ)": 1.71}], "agreement": {"margin": 0.1, "all methods": {"on_each_member's_sign": {"agree": 2, "disagree": 0}, "on_each_pair's_order": {"agree": 1, "disagree": 0}}, "r²SCAN against r²SCAN+rVV10": {"on_each_member's_sign": {"agree": 2, "disagree": 0}, "on_each_pair's_order": {"agree": 1, "disagree": 0}, "mean_difference": 0.22, "mean_absolute_difference_as_percent_of_the_mean_size": 11.3, "mean_absolute_difference_in_changes_between_members_as_percent_of_their_mean_size": 0.0}, "rev-vdW-DF2 against r²SCAN+rVV10": {"on_each_member's_sign": {"agree": 2, "disagree": 0}, "on_each_pair's_order": {"agree": 1, "disagree": 0}, "mean_difference": -0.025, "mean_absolute_difference_as_percent_of_the_mean_size": 1.3, "mean_absolute_difference_in_changes_between_members_as_percent_of_their_mean_size": 8.6}, "PBE0-D3(BJ) against r²SCAN+rVV10": {"on_each_member's_sign": {"agree": 2, "disagree": 0}, "on_each_pair's_order": {"agree": 1, "disagree": 0}, "mean_difference": 0.07, "mean_absolute_difference_as_percent_of_the_mean_size": 3.6, "mean_absolute_difference_in_changes_between_members_as_percent_of_their_mean_size": 6.9}}}, {"quantity": "a typical barrier, in eV", "methods_and_checks": ["Plane-wave PAW DFT in VASP 6.6.1, at Γ, in periodic amorphous cells with no surface, which a learned potential quenched or annealed and DFT relaxed. The learned potential PET-MAD searched the bonds, and r²SCAN+rVV10 repeated a few. The other methods are single points at its structures. A molecule H–Y splits across a bond M–X, to give M–Y and X–H. It reacts, with no second one to help it, and energies have no zero-point term. A top is a path's highest saddle, and its barrier counts from the lowest minimum found before it, inside the film. A lowest value is among the few bonds that DFT repeated, and a typical one is a mean over about three near the potential's median. Energies over the free gas include the strain of making room in a cell of fixed volume, which a surface would spare, and which can outweigh the bonds' own energies in a dense film or for a large molecule. At a metal, Y usually ends among several cations, of which M is only one and needn't be the nearest, so a film's different bonds can give much the same products. In a silicate X may have no second Si, so that the reaction there cuts no bridge between two Si. These reactions missed our thin check against measurements: the lowest energies of reaction were about 1.1 eV (530%) too low, the measured ones lay between our lowest and typical ones, and one of three orders was wrong. In small molecules all four functionals put such tops about 0.2 eV (15%) under CCSD(T)'s, so their agreement doesn't bound the error. A typical value is also unsure by about 0.2 eV (11 to 27%), from the choice of bonds. In films with a metal, a harder search moved values by up to 0.4 eV (about half their size), and a large molecule's typical ones by far more."], "members": [{"member": "Si–CH₃", "note": "It's over 3 bonds.", "r²SCAN+rVV10": 2.55, "r²SCAN": 2.56, "rev-vdW-DF2": 2.46, "PBE0-D3(BJ)": 2.58}, {"member": "Si–O", "note": "It's over 3 bonds.", "r²SCAN+rVV10": 1.95, "r²SCAN": 1.94, "rev-vdW-DF2": 1.8, "PBE0-D3(BJ)": 1.94}], "agreement": {"margin": 0.1, "all methods": {"on_each_member's_sign": {"agree": 2, "disagree": 0}, "on_each_pair's_order": {"agree": 1, "disagree": 0}}, "r²SCAN against r²SCAN+rVV10": {"on_each_member's_sign": {"agree": 2, "disagree": 0}, "on_each_pair's_order": {"agree": 1, "disagree": 0}, "mean_difference": 0.0, "mean_absolute_difference_as_percent_of_the_mean_size": 0.4, "mean_absolute_difference_in_changes_between_members_as_percent_of_their_mean_size": 3.3}, "rev-vdW-DF2 against r²SCAN+rVV10": {"on_each_member's_sign": {"agree": 2, "disagree": 0}, "on_each_pair's_order": {"agree": 1, "disagree": 0}, "mean_difference": -0.12, "mean_absolute_difference_as_percent_of_the_mean_size": 5.3, "mean_absolute_difference_in_changes_between_members_as_percent_of_their_mean_size": 10.0}, "PBE0-D3(BJ) against r²SCAN+rVV10": {"on_each_member's_sign": {"agree": 2, "disagree": 0}, "on_each_pair's_order": {"agree": 1, "disagree": 0}, "mean_difference": 0.01, "mean_absolute_difference_as_percent_of_the_mean_size": 0.9, "mean_absolute_difference_in_changes_between_members_as_percent_of_their_mean_size": 6.7}}}, {"quantity": "a typical energy of reaction, in eV", "methods_and_checks": ["Plane-wave PAW DFT in VASP 6.6.1, at Γ, in periodic amorphous cells with no surface, which a learned potential quenched or annealed and DFT relaxed. The learned potential PET-MAD searched the bonds, and r²SCAN+rVV10 repeated a few. The other methods are single points at its structures. A molecule H–Y splits across a bond M–X, to give M–Y and X–H. It reacts, with no second one to help it, and energies have no zero-point term. A top is a path's highest saddle, and its barrier counts from the lowest minimum found before it, inside the film. A lowest value is among the few bonds that DFT repeated, and a typical one is a mean over about three near the potential's median. Energies over the free gas include the strain of making room in a cell of fixed volume, which a surface would spare, and which can outweigh the bonds' own energies in a dense film or for a large molecule. At a metal, Y usually ends among several cations, of which M is only one and needn't be the nearest, so a film's different bonds can give much the same products. In a silicate X may have no second Si, so that the reaction there cuts no bridge between two Si. These reactions missed our thin check against measurements: the lowest energies of reaction were about 1.1 eV (530%) too low, the measured ones lay between our lowest and typical ones, and one of three orders was wrong. In small molecules all four functionals put such tops about 0.2 eV (15%) under CCSD(T)'s, so their agreement doesn't bound the error. A typical value is also unsure by about 0.2 eV (11 to 27%), from the choice of bonds. In films with a metal, a harder search moved values by up to 0.4 eV (about half their size), and a large molecule's typical ones by far more."], "members": [{"member": "Si–CH₃", "note": "It's over 3 bonds.", "r²SCAN+rVV10": -0.74, "r²SCAN": -0.77, "rev-vdW-DF2": -0.67, "PBE0-D3(BJ)": -0.67}, {"member": "Si–O", "note": "It's over 3 bonds.", "r²SCAN+rVV10": 0.63, "r²SCAN": 0.86, "rev-vdW-DF2": 0.69, "PBE0-D3(BJ)": 0.66}], "agreement": {"margin": 0.1, "all methods": {"on_each_member's_sign": {"agree": 2, "disagree": 0}, "on_each_pair's_order": {"agree": 1, "disagree": 0}}, "r²SCAN against r²SCAN+rVV10": {"on_each_member's_sign": {"agree": 2, "disagree": 0}, "on_each_pair's_order": {"agree": 1, "disagree": 0}, "mean_difference": 0.1, "mean_absolute_difference_as_percent_of_the_mean_size": 19.0, "mean_absolute_difference_in_changes_between_members_as_percent_of_their_mean_size": 19.0}, "rev-vdW-DF2 against r²SCAN+rVV10": {"on_each_member's_sign": {"agree": 2, "disagree": 0}, "on_each_pair's_order": {"agree": 1, "disagree": 0}, "mean_difference": 0.065, "mean_absolute_difference_as_percent_of_the_mean_size": 9.5, "mean_absolute_difference_in_changes_between_members_as_percent_of_their_mean_size": 0.7}, "PBE0-D3(BJ) against r²SCAN+rVV10": {"on_each_member's_sign": {"agree": 2, "disagree": 0}, "on_each_pair's_order": {"agree": 1, "disagree": 0}, "mean_difference": 0.05, "mean_absolute_difference_as_percent_of_the_mean_size": 7.3, "mean_absolute_difference_in_changes_between_members_as_percent_of_their_mean_size": 2.9}}}]}